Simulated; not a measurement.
{"formula": "Na4NiPd3O8", "space_group": "C2/m", "property": "relaxed structure and formation energy", "method": {"name": "r²SCAN+U (U = 2.4 eV on Ni)", "program": "dft", "known_error": "On oxides and halides with a U in our tests, it missed measured formation enthalpies by 0.03 eV per atom and volumes by 1% on average. Its competing phases and elements may have used any of our builds. Put on one zero, their energies agreed within 0.13 meV per atom in nine of ten, but about one magnetic run in fifty ended in another state."}, "notes": ["A learned potential took the relaxation's first steps, and DFT finished it. No distortion of lower symmetry was looked for, except any that an order of spins or orbitals brings, so the crystal may be unstable against one.", "The hull is built from a list of measured and predicted phases of these elements, in the same method. Most of those were relaxed by a learned potential and then loosely by DFT, which in a few left the potential's cell as it was.", "The energies of the metals with a U, and of O₂, F₂ and Cl₂, each have a shift that is fitted to measured formation enthalpies.", "A label such as Na1 counts that element's sites, in the structure's order.", "The formation energy is relative to bcc Na, Ni's fitted energy, fcc Pd (ferromagnetic in r²SCAN, unlike the real metal; the moments lower that metal by about 10 meV per Pd atom) and O₂'s fitted energy.", "Our list of phases has no other structure of this formula, so none was compared.", "In our tests on oxides of divalent Mn or Ni, the gap in r²SCAN with a U was mostly too narrow, by up to 1.8 eV.", "r²SCAN+U can choose the wrong magnetic order, or give one to a crystal that really has none."], "caution": "Some of these results are doubtful; see the notes after them.", "structure": {"cell": {"a": 11.444, "b": 6.04, "c": 6.17, "beta": 122.58}, "sites": [["Na", "2a", 0, 0, 0], ["Na", "2b", 0, 0.5, 0], ["Na", "4f", 0.25, 0.25, 0.5], ["Ni", "2c", 0, 0, 0.5], ["Pd", "2d", 0, 0.5, 0.5], ["Pd", "4e", 0.25, 0.25, 0], ["O", "4i", 0.2239, 0, 0.1871], ["O", "4i", 0.2411, 0, 0.7701], ["O", "8j", 0.0381, 0.255, 0.7524]], "relaxed_in": "r²SCAN+U (U = 2.4 eV on Ni)", "before_relaxation": {"source": "a calculated one from the Alexandria database", "space_group": "C2/m", "cell": {"a": 11.646, "b": 6.129, "c": 6.256, "beta": 122.47}, "sites": [["Na", "2a", 0, 0, 0], ["Na", "2b", 0, 0.5, 0], ["Na", "4f", 0.25, 0.25, 0.5], ["Ni", "2c", 0, 0, 0.5], ["Pd", "2d", 0, 0.5, 0.5], ["Pd", "4e", 0.25, 0.25, 0], ["O", "4i", 0.2234, 0, 0.187], ["O", "4i", 0.2404, 0, 0.7691], ["O", "8j", 0.0381, 0.2553, 0.7507]]}}, "values": {"formation_energy_eV_per_atom": -1.197, "energy_above_hull_meV_per_atom": 51, "band_gap_eV": 0.22, "density_g_per_cm3": 5.53, "volume_Å3_per_atom": 11.23, "magnetic_order": "antiferromagnetic", "kind_of_order_is_decided_in_this_method": true, "net_moment_μB_per_formula_unit": 0.0, "dimensions_of_bonding": 3, "is_polar": false, "nearest_neighbours_Å": {"Pd–O": 2.02, "Ni–O": 2.06, "Na–O": 2.17}, "neighbours": {"Na1": "6 O (2 at 2.17 and 4 at 2.37 Å) [NaO₆ octahedron, angles 77 to 103°]", "Na2": "6 O (4 at 2.33 and 2 at 2.50 Å) [NaO₆ octahedron, angles 78 to 102°]", "Na3": "6 O (2 at 2.29, 2 at 2.34 and 2 at 2.79 Å) [NaO₆ octahedron, uneven bonds, angles 82 to 98°]", "Ni": "6 O (4 at 2.06 and 2 at 2.33 Å) [NiO₆ octahedron, uneven bonds, angles 77 to 103°]", "Pd1": "6 O (4 at 2.02 and 2 at 2.67 Å) [PdO₄ square, angles 86 to 94°]", "Pd2": "6 O (2 at 2.02, 2 at 2.04 and 2 at 2.06 Å) [PdO₆ octahedron, angles 83 to 97°]", "O1": "3 Pd (2 at 2.02 and 1 at 2.67 Å) and 3 Na (1 at 2.17 and 2 at 2.34 Å)", "O2": "2 Pd at 2.04 Å (96° apart), 3 Na (2 at 2.29 and 1 at 2.50 Å) and 1 Ni at 2.33 Å", "O3": "2 Pd at 2.02 and 2.06 Å, 1 Ni at 2.06 Å and 3 Na (1 at 2.33, 1 at 2.37 and 1 at 2.79 Å)"}, "shortest_distances_of_other_pairs_Å": {"Na–Na": 3.02, "Ni–Pd": 3.02, "Pd–Pd": 3.02, "Na–Ni": 3.09, "Na–Pd": 3.09}, "lowest_mixture_of_other_formulas": [{"formula": "Na2NiPdO4", "space_group": "P2/m", "share_of_atoms": 0.5, "formation_energy_eV_per_atom": -1.315, "structure_is_from": "Alexandria"}, {"formula": "Na2PdO3", "space_group": "Fddd", "share_of_atoms": 0.3, "formation_energy_eV_per_atom": -1.326, "structure_is_by_analogy": true}, {"formula": "NaPd3O4", "space_group": "Pm-3n", "share_of_atoms": 0.2, "formation_energy_eV_per_atom": -0.965, "structure_is_from": "the Materials Project"}], "energy_above_that_mixture_meV_per_atom": 51}, "notes_on_the_results": {"notes": ["Through their 6 O, Na1 and Na3 each share edges with 6 Na, 2 Ni and 4 Pd, and corners with 6 Pd. Through its 6 O, Na2 shares edges with 6 Na and 6 Pd, and corners with 6 Ni. Through its 6 O, Ni shares edges with 6 Na and 6 Pd, and corners with 6 Na. Through its 6 O, each Pd shares edges with 6 Na, 2 Ni and 4 Pd, and corners with 6 Na.", "Occupations of the d shells' natural orbitals, out of 1 for each spin, with U = 2.4 eV on Ni: Ni, majority 1.00 × 3, 0.99 × 2 and minority 1.00, 0.99 × 2, 0.18, 0.11.", "The electrons with a U may settle in several states, and this is the lowest that a search found in this cell.", "Whether the band gap is direct is left open, since the calculated cell, of 32 atoms, is nearly 4 copies of a smaller one, whose bands it folds together."]}, "run_times": {"relaxation_and_ground_state": ["The learned potential PET-OMat, first guess at the structure, which DFT may not use (16 atoms): 9 s on 4 vCPUs (Intel Xeon).", "r²SCAN+U single point, 3 runs (16 atoms): from 17 s (120 k-points, light settings) to 36 s (48 k-points, spin-polarised) on 4 vCPUs (Intel Xeon), summing to 74 s.", "r²SCAN+U single point, 14 runs (spin-polarised): from 6 s (16 atoms, 120 k-points, light settings) to 83 s (32 atoms, 108 k-points) on 16 vCPUs, summing to 6.9 min.", "r²SCAN+U search for the lowest filling of the orbitals, 2 runs (spin-polarised, light settings): 58 s (32 atoms, 8 k-points) and 62 s (16 atoms, 16 k-points) on 4 vCPUs (Intel Xeon).", "r²SCAN+U relaxation (16 atoms, 120 k-points, spin-polarised, 5 steps): 16 s on 16 vCPUs (Intel Xeon).", "r²SCAN+U single point with band energies, 3 runs (32 atoms, 108 k-points, spin-polarised): from 97 s (bands at 67 k-points) to 2.4 min (bands at 224 k-points) on 16 vCPUs (Intel Xeon), summing to 5.7 min.", "Together these used 3.7 vCPU-hours."]}}